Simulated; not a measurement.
{"formula": "RhNbO4", "space_group": "Cmmm", "property": "relaxed structure and formation energy", "method": {"name": "r²SCAN", "program": "dft", "known_error": "On oxides and halides in our tests, it missed measured formation enthalpies by 0.07 eV per atom and volumes by 1% on average. Its competing phases and elements may have used any of our builds. Put on one zero, their energies agreed within 0.13 meV per atom in nine of ten, but about one magnetic run in fifty ended in another state."}, "notes": ["A learned potential took the relaxation's first steps, and DFT finished it. No distortion of lower symmetry was looked for, except any that an order of spins or orbitals brings, so the crystal may be unstable against one.", "The hull is built from a list of measured and predicted phases of these elements, in the same method. Most of those were relaxed by a learned potential and then loosely by DFT, which in a few left the potential's cell as it was.", "In our tests the cohesive energies of 22 transition metals missed by 0.4 eV per atom on average, and a compound carries its elements' errors in proportion.", "A label such as O1 counts that element's sites, in the structure's order.", "The formation energy is relative to fcc Rh, bcc Nb and O₂ molecules.", "The relaxed crystal is itself among the listed phases, one from the Materials Project."], "caution": "Some of these results are doubtful; see the notes after them.", "values": {"formation_energy_eV_per_atom": -2.031, "energy_above_hull_meV_per_atom": 51, "cohesive_energy_eV_per_atom": 5.9, "band_gap_eV": 0.0, "states_at_fermi_level_per_eV_per_atom": 0.13, "unenhanced_sommerfeld_coefficient_mJ_per_K2_per_mol_of_atoms": 0.31, "density_g_per_cm3": 6.45, "volume_Å3_per_atom": 11.14, "magnetic_order": "none", "dimensions_of_bonding": 3, "is_polar": false, "nearest_neighbours_Å": {"Nb–O": 1.97, "Rh–O": 2.02}, "neighbours": {"Rh": "6 O (4 at 2.02 and 2 at 2.03 Å) [RhO₆ octahedron, angles 79 to 101°]", "Nb": "6 O (2 at 1.97 and 4 at 2.01 Å) [NbO₆ octahedron, angles 78 to 102°]", "O1": "1 Nb at 1.97 Å and 2 Rh at 2.02 Å", "O2": "2 Nb at 2.01 Å and 1 Rh at 2.03 Å"}, "shortest_distances_of_other_pairs_Å": {"Rh–Rh": 3.12, "Nb–Nb": 3.12, "Rh–Nb": 3.61}, "lowest_mixture_of_other_formulas": [{"formula": "Nb2O5", "space_group": "C2/c", "share_of_atoms": 0.583, "formation_energy_eV_per_atom": -2.889, "structure_is_from": "the Materials Project"}, {"formula": "Rh2O3", "space_group": "Pbcn", "share_of_atoms": 0.417, "formation_energy_eV_per_atom": -0.894, "structure_is_from": "the Materials Project"}], "energy_above_that_mixture_meV_per_atom": 26}, "structure": {"cell": {"a": 6.511, "b": 6.589, "c": 3.116}, "sites": [["Rh", "2a", 0, 0, 0], ["Nb", "2c", 0.5, 0, 0.5], ["O", "4h", 0.1975, 0, 0.5], ["O", "4i", 0, 0.3079, 0]], "relaxed_in": "r²SCAN", "before_relaxation": {"source": "a calculated one from the Materials Project", "space_group": "Cmmm", "cell": {"a": 6.629, "b": 6.694, "c": 3.146}, "sites": [["Rh", "2a", 0, 0, 0], ["Nb", "2c", 0.5, 0, 0.5], ["O", "4h", 0.1968, 0, 0.5], ["O", "4i", 0, 0.3061, 0]]}}, "notes_on_the_results": {"notes": ["The states at the Fermi level are averaged over about 0.1 eV. Its bands overlap so little that this average may be what gives it most of them, so they and the Sommerfeld coefficient are only rough.", "Through its 6 O, Rh shares edges with 2 Rh, and corners with 8 Nb. Through its 6 O, Nb shares edges with 2 Nb, and corners with 8 Rh.", "The crystal lies 51 meV per atom above another structure of this formula, one from our own calculations in space group P-42_1m. That structure has a formation energy of −2.082 eV per atom and 11.2 Å³ per atom, and is listed with 12 atoms in its primitive cell. On its own mesh of k-points, that structure's gap is 1.5 eV in r²SCAN.", "No lower state came from starting with parallel or opposed spins.", "It has no gap, as the valence and conduction bands overlap, by at least 0.14 eV.", "Its bands, in r²SCAN, touch or overlap only slightly, and that functional can close a real gap."]}, "run_times": {"relaxation_and_ground_state": ["The learned potential PET-MAD, first guess at the structure, which DFT may not use (6 atoms): 12 s on 4 vCPUs (Intel Xeon).", "r²SCAN single point, 12 runs: from 7 s (6 atoms, 128 k-points, spin-polarised) to 16 s (12 atoms, 192 k-points, spin-polarised, light settings) on 4 vCPUs (Intel Xeon), summing to 2.1 min.", "r²SCAN relaxation (6 atoms, 576 k-points, 6 steps): 17 s on 4 vCPUs (Intel Xeon).", "r²SCAN single point with band energies, 2 runs (6 atoms, 700 k-points): 6 s (bands at 472 k-points) and 9 s (bands at 1,613 k-points) on 16 vCPUs (AMD EPYC).", "r²SCAN single point with band energies, 2 runs (6 atoms, 700 k-points): 11 s (bands at 37 k-points) and 11 s (bands at 10 k-points) on 4 vCPUs (Intel Xeon).", "Together these used 16 vCPU-minutes."]}}